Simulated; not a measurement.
{"formula": "BaPt2S3", "space_group": "P4_12_12", "property": "phonon spectrum", "method": {"name": "harmonic phonons by finite displacements in r²SCAN", "program": "The DFT code for the forces and phonopy 4.13 for the interpolation, with our own scripts for the force constants and sums", "known_error": "In our tests of r²SCAN on insulators without moments, the highest optical frequency at Γ, without any longitudinal shift, was typically 1.3% from the measured one (91 crystals) and the entropy at 298 K 1.2% (62), with nine in ten within about 6 and 4%, but one soft polar mode was 30% too low."}, "notes": ["The force constants are from frozen waves at 6 distinct wavevectors, on a superlattice that is at least 13 Å across.", "The LO–TO splitting is from Born charges and ε∞ found by perturbation theory with r²SCAN.", "The sums over the modes are given whether or not the crystal survives to each temperature, and leave out anharmonicity and thermal expansion.", "An instability between the calculated wavevectors could be missed, as could a weak one to a uniform strain.", "The Debye temperature is that of a Debye spectrum with the same mean frequency, and can lie far from the usual one, which rests on the sound waves.", "The dispersion's lines are in the reciprocal axes of the conventional cell, and run from Γ up to the wave that doubles the primitive cell. A point with * is interpolated, which is least sure for the lowest branches, and can make a real mode imaginary. At ζ = 0 the longitudinal modes have their shift for that direction.", "The values leave out spin–orbit coupling.", "The remaining notes are on the crystal's structure and ground state.", "The gap in r²SCAN is typically 20 to 30% too narrow, by our tests."], "structure": {"cell": {"a": 6.815, "c": 12.387}, "sites": [["Ba", "4a", 0.1768, 0.1768, 0], ["Pt", "8b", 0.0062, 0.25, 0.3749], ["S", "4a", 0.7444, 0.7444, 0], ["S", "8b", 0.165, 0.256, 0.7461]], "relaxed_in": "r²SCAN", "starting_structure": "a measured one from the Crystallography Open Database"}, "values": {"has_imaginary_modes": false, "highest_frequency_cm-1": 446, "optical_frequencies_at_gamma_cm-1": [28, 32, 36, 43, 43, 46, 49, 53, 53, 60, 71, 73, 73, 78, 80, 80, 83, 84, 88, 92, 92, 96, 98, 98, 99, 107, 107, 115, 116, 120, 125, 136, 136, 167, 168, 169, 169, 183, 188, 188, 190, 312, 317, 317, 320, 322, 322, 325, 328, 328, 329, 331, 331, 334, 341, 341, 344, 355, 358, 371, 371, 409, 410, 410, 412, 417, 427, 427, 445], "frequencies_at_zone_boundary_cm-1": {"Z": [20, 20, 21, 21, 35, 35, 48, 48, 49, 49, 60, 60, 61, 61, 74, 74, 76, 76, 81, 81, 84, 84, 85, 85, 98, 98, 106, 106, 111, 111, 114, 114, 129, 129, 130, 130, 168, 168, 169, 169, 186, 186, 190, 190, 318, 318, 320, 320, 323, 323, 326, 326, 330, 330, 331, 331, 337, 337, 342, 342, 364, 364, 364, 364, 410, 410, 411, 411, 419, 419, 439, 439], "X": [23, 23, 40, 40, 44, 44, 49, 49, 57, 57, 64, 64, 69, 69, 72, 72, 79, 79, 86, 86, 91, 91, 102, 102, 107, 107, 109, 109, 113, 113, 126, 126, 128, 128, 134, 134, 150, 150, 152, 152, 174, 174, 189, 189, 310, 310, 316, 316, 319, 319, 324, 324, 331, 331, 338, 338, 345, 345, 348, 348, 360, 360, 383, 383, 390, 390, 403, 403, 424, 424, 443, 443], "R": [28, 28, 36, 36, 48, 48, 51, 51, 56, 56, 56, 56, 72, 72, 79, 79, 84, 84, 88, 88, 92, 92, 99, 99, 101, 101, 109, 109, 113, 113, 121, 121, 131, 131, 133, 133, 150, 150, 152, 152, 174, 174, 189, 189, 311, 311, 314, 314, 319, 319, 325, 325, 331, 331, 338, 338, 344, 344, 347, 347, 362, 362, 384, 384, 389, 389, 401, 401, 431, 431, 440, 440], "M": [45, 45, 45, 45, 52, 52, 53, 53, 64, 64, 66, 66, 75, 75, 75, 75, 89, 89, 90, 90, 98, 98, 99, 99, 107, 107, 107, 107, 116, 116, 120, 120, 138, 138, 143, 143, 151, 151, 153, 153, 160, 160, 160, 160, 309, 309, 310, 310, 317, 317, 318, 318, 344, 344, 345, 345, 349, 349, 350, 350, 374, 374, 375, 375, 388, 388, 388, 388, 437, 437, 437, 437], "A": [46, 46, 46, 46, 59, 59, 59, 59, 65, 65, 65, 65, 69, 69, 69, 69, 83, 83, 83, 83, 102, 102, 102, 102, 109, 109, 109, 109, 122, 122, 122, 122, 138, 138, 138, 138, 152, 152, 152, 152, 160, 160, 160, 160, 312, 312, 312, 312, 315, 315, 315, 315, 345, 345, 345, 345, 348, 348, 348, 348, 381, 381, 381, 381, 382, 382, 382, 382, 438, 438, 438, 438]}, "dispersion_cm-1": {"(ζ, 0, 0)": {"ζ = 0": [0, 0, 0, 28, 32, 36, 43, 46, 48, 49, 53, 60, 62, 71, 73, 73, 78, 80, 83, 84, 84, 88, 92, 94, 96, 98, 98, 99, 107, 107, 115, 116, 120, 125, 136, 141, 167, 168, 169, 172, 183, 188, 189, 190, 312, 317, 317, 320, 322, 323, 325, 328, 328, 329, 331, 334, 336, 341, 344, 344, 355, 358, 371, 371, 409, 410, 412, 412, 417, 427, 427, 445], "ζ = 1/4*": [12, 19, 27, 36, 43, 44, 48, 48, 49, 56, 62, 65, 67, 70, 70, 75, 76, 78, 83, 85, 85, 88, 90, 96, 96, 103, 105, 107, 109, 114, 115, 121, 125, 128, 134, 138, 156, 158, 170, 173, 174, 177, 188, 189, 309, 315, 317, 318, 320, 323, 325, 326, 330, 331, 332, 337, 338, 342, 347, 348, 357, 364, 367, 376, 402, 404, 406, 408, 419, 426, 435, 446], "ζ = 1/2": [23, 23, 40, 40, 44, 44, 49, 49, 57, 57, 64, 64, 69, 69, 72, 72, 79, 79, 86, 86, 91, 91, 102, 102, 107, 107, 109, 109, 113, 113, 126, 126, 128, 128, 134, 134, 150, 150, 152, 152, 174, 174, 189, 189, 310, 310, 316, 316, 319, 319, 324, 324, 331, 331, 338, 338, 345, 345, 348, 348, 360, 360, 383, 383, 390, 390, 403, 403, 424, 424, 443, 443]}, "(ζ, ζ, 0)": {"ζ = 0": [0, 0, 0, 28, 32, 36, 43, 46, 48, 49, 53, 60, 62, 71, 73, 73, 78, 80, 83, 84, 84, 88, 92, 94, 96, 98, 98, 99, 107, 107, 115, 116, 120, 125, 136, 141, 167, 168, 169, 172, 183, 188, 189, 190, 312, 317, 317, 320, 322, 323, 325, 328, 328, 329, 331, 334, 336, 341, 344, 344, 355, 358, 371, 371, 409, 410, 412, 412, 417, 427, 427, 445], "ζ = 1/4*": [24, 28, 42, 44, 49, 50, 51, 54, 57, 59, 61, 65, 68, 69, 71, 75, 77, 79, 81, 87, 89, 89, 91, 92, 100, 100, 104, 115, 118, 118, 119, 125, 126, 129, 131, 140, 155, 159, 161, 163, 173, 177, 178, 180, 308, 313, 313, 314, 320, 322, 322, 328, 331, 336, 336, 338, 342, 346, 348, 349, 363, 364, 369, 375, 396, 400, 401, 404, 423, 433, 434, 445], "ζ = 1/2": [45, 45, 45, 45, 52, 52, 53, 53, 64, 64, 66, 66, 75, 75, 75, 75, 89, 89, 90, 90, 98, 98, 99, 99, 107, 107, 107, 107, 116, 116, 120, 120, 138, 138, 143, 143, 151, 151, 153, 153, 160, 160, 160, 160, 309, 309, 310, 310, 317, 317, 318, 318, 344, 344, 345, 345, 349, 349, 350, 350, 374, 374, 375, 375, 388, 388, 388, 388, 437, 437, 437, 437]}, "(0, 0, ζ)": {"ζ = 0": [0, 0, 0, 28, 32, 36, 43, 43, 46, 50, 53, 53, 60, 71, 73, 73, 78, 80, 80, 83, 88, 92, 92, 96, 98, 98, 98, 99, 107, 107, 115, 116, 120, 125, 136, 136, 167, 168, 169, 169, 187, 188, 188, 190, 317, 317, 320, 321, 322, 322, 326, 328, 328, 329, 331, 331, 334, 341, 341, 344, 355, 358, 371, 371, 409, 410, 410, 412, 417, 427, 427, 445], "ζ = 1/4*": [10, 10, 25, 27, 32, 36, 39, 46, 47, 51, 51, 57, 60, 72, 73, 74, 77, 81, 81, 81, 82, 85, 88, 90, 98, 100, 102, 103, 109, 110, 114, 116, 123, 126, 134, 134, 167, 169, 169, 169, 186, 187, 189, 190, 317, 318, 319, 321, 321, 325, 325, 326, 330, 330, 331, 331, 335, 339, 342, 343, 358, 360, 368, 369, 410, 410, 410, 411, 418, 422, 433, 443], "ζ = 1/2": [20, 20, 21, 21, 35, 35, 48, 48, 49, 49, 60, 60, 61, 61, 74, 74, 76, 76, 81, 81, 84, 84, 85, 85, 98, 98, 106, 106, 111, 111, 114, 114, 129, 129, 130, 130, 168, 168, 169, 169, 186, 186, 190, 190, 318, 318, 320, 320, 323, 323, 326, 326, 330, 330, 331, 331, 337, 337, 342, 342, 364, 364, 364, 364, 410, 410, 411, 411, 419, 419, 439, 439]}}, "density_of_states": {"bin_width_cm-1": 25, "percent_of_modes": [1, 8, 12, 13, 10, 8, 6, 3, 0, 0, 0, 0, 9, 13, 4, 4, 3, 5]}, "mean_frequency_cm-1": 200, "mean_frequency_by_element_cm-1": {"Ba": 66, "Pt": 126, "S": 294}, "debye_temperature_of_the_mean_frequency_K": 383, "widest_gap_cm-1": 118, "branch_groups": [{"branches": 44, "range_cm-1": [0, 190], "kinetic_energy_percent": {"Pt": 49, "Ba": 27, "S": 23}}, {"branches": 28, "range_cm-1": [308, 446], "kinetic_energy_percent": {"S": 92}}], "zero_point_energy_meV_per_atom": 37.2, "vibrational_free_energy_meV_per_atom": {"50 K": 36, "100 K": 31, "200 K": 11, "298 K": -20, "600 K": -155, "1000 K": -393}, "vibrational_entropy_J_per_K_mol_atoms": {"50 K": 5.6, "100 K": 13.5, "200 K": 25.5, "298 K": 34.1, "600 K": 50.6, "1000 K": 63.1}, "isochoric_heat_capacity_J_per_K_mol_atoms": {"50 K": 8.5, "100 K": 14.3, "200 K": 20.2, "298 K": 22.5, "600 K": 24.3, "1000 K": 24.7}, "isochoric_specific_heat_at_298_K_J_per_g_K": 0.216, "mean_on_site_force_constant_N_per_m": {"Ba": 41, "Pt": 259, "S": 188}, "rms_displacement_along_one_axis_at_298_K_Å": {"Ba": 0.144, "Pt": 0.093, "S": 0.112}, "rms_displacement_along_one_axis_at_0_K_Å": {"Ba": 0.047, "Pt": 0.031, "S": 0.051}, "rms_displacement_by_axis_at_298_K_Å": {"Ba": {"c": 0.107, "perpendicular to c": 0.16}, "Pt": {"c": 0.081, "perpendicular to c": 0.098}, "S": {"c": 0.089, "perpendicular to c": 0.122}}}, "ground_state": {"method": "r²SCAN", "program": "dft", "energy_above_hull_meV_per_atom": 0, "magnetic_order": "none"}, "notes_on_the_results": {"notes": ["The optical frequencies at Γ are without the shift of the longitudinal modes, which takes none above the highest.", "The zone's boundary is listed only where a wave doubles the cell. The softest mode there has 56% of its kinetic energy on Pt, 27% on Ba and 17% on S, and moves the atoms mostly perpendicular to c."]}, "run_times": {"this_property": ["r²SCAN single point (24 atoms, 64 k-points): 62 s on 4 vCPUs (AMD EPYC).", "r²SCAN single point, 84 runs: from 24 s (24 atoms, 64 k-points) to 98 s (48 atoms, 32 k-points) on 16 vCPUs (AMD EPYC), summing to 83 min.", "r²SCAN DFPT permittivity and Born charges with their ground state (24 atoms, 36 k-points, further k-points of its own for the field's response): 2.9 min on 16 vCPUs (Intel Xeon).", "phonopy, phonon spectrum and thermal properties from given force constants (24 atoms): 3 s on 4 vCPUs (AMD EPYC).", "phonopy, phonon density of states from given force constants (24 atoms): 2 s on 4 vCPUs (AMD EPYC).", "phonopy, phonon dispersion from given force constants (24 atoms): 2 s on 4 vCPUs (AMD EPYC).", "Together these used 23 vCPU-hours."]}}